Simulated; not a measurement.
{"formula": "CsPbCl3", "space_group": "Pm-3m", "property": "electric field gradients and quadrupole couplings", "method": {"name": "r²SCAN+rVV10", "program": "dft", "known_error": "In our tests on 74 crystals, 83 quadrupole couplings of various elements lay typically 10% from the measured ones, and within 25% four times in five, though small ones can be far off."}, "notes": ["The gradients are for atoms at rest. Vzz is the tensor's principal value of largest size. A coupling is the size of eQVzz/h, for the isotope's tabulated quadrupole moment Q (Stone, IAEA, INDC(NDS)-0833, 2021).", "Spin–orbit coupling is left out, which can move the gradients at and beside Pb. In our tests it moved some heavy elements' by next to nothing, and Bi's in Bi₂Se₃ by over half.", "The remaining notes are on the crystal's structure and ground state.", "A real form can lie above another if it is made at high pressure or temperature. DFT can also misrank two forms, as r²SCAN puts rutile above anatase, and hcp Co above bcc.", "Without spin–orbit coupling, the gap in r²SCAN+rVV10 of a halide of Tl or Pb is typically about 10% too narrow.", "With spin–orbit coupling a gap in r²SCAN+rVV10 is usually too narrow, so it needn't be nearer the real one than the gap without."], "caution": "The crystal's structure or ground state is in some doubt; see the notes after the results.", "structure": {"cell": {"a": 5.627}, "sites": [["Cs", "1a", 0, 0, 0], ["Pb", "1b", 0.5, 0.5, 0.5], ["Cl", "3c", 0, 0.5, 0.5]], "relaxed_in": "r²SCAN+rVV10", "starting_structure": "a calculated one from the Materials Project"}, "values": {"sites": {"Cs": {"Vzz_1e21_V_per_m2": 0.0}, "Pb": {"Vzz_1e21_V_per_m2": 0.0}, "Cl": {"Vzz_1e21_V_per_m2": 7.7, "asymmetry": 0.0, "Vzz_axis": "along ⟨100⟩ (towards a neighbouring Pb)", "isotope": "35Cl", "quadrupole_coupling_size_MHz": 15.2, "highest_NQR_line_MHz": 7.6}}}, "ground_state": {"method": "r²SCAN+rVV10", "program": "dft", "energy_above_hull_meV_per_atom": 27, "magnetic_order": "none"}, "notes_on_the_results": {"notes": ["Among the atoms of Cl, Vzz lies along 3 different directions.", "By Löwdin's projections, Cl's p orbital along the axis of Vzz holds 1.71 electrons, and the two across it 1.90 each on average. These counts move charge from anions to cations, so they compare only between sites with like neighbours, and to about 0.03 electron. In our tests an imbalance of under 0.2 electron followed the gradient poorly.", "The remaining notes are on the crystal's structure and ground state.", "Another structure of this formula, one built by analogy with a form of CsPbBr₃, in space group Pnma, lies 17 meV per atom below the crystal."]}, "run_times": {"this_property": ["r²SCAN+rVV10 single point with electric field gradients (5 atoms, 256 k-points): 7 s on 4 vCPUs (AMD EPYC).", "r²SCAN+rVV10 single point (5 atoms, 256 k-points): 9 s on 4 vCPUs (AMD EPYC).", "Together these used 64 vCPU-seconds."]}}